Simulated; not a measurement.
{"formula": "MgTa3Ru4", "space_group": "I4/mmm", "property": "phonon-limited electrical resistivity", "method": {"name": "Harmonic phonons and their coupling to the electrons by linear response in r²SCAN, without spin–orbit coupling, and then the Boltzmann equation, whose result our own script scales to the converged plasma energy", "program": "dft", "known_error": "In our tests it gave 0.35 to 1.6 times the measured resistivities of 37 compounds, and typically 0.85 times."}, "notes": ["The mesh of phonons stands for a supercell 11 Å wide. The electrons' smearing of 0.4 eV, with which the phonons were calculated, can hide a weak charge-density wave. For the sums over the Fermi surface, the phonons and their coupling were interpolated onto a much denser mesh.", "The resistivity that is given without an axis is the inverse of the conductivity's mean over directions, the mean free path is a mean too, and the plasma energy a root mean square.", "Spin–orbit coupling is left out, which may matter with Ta.", "In our tests on 20 superconductors, λ in r²SCAN was typically 1.5 times the value inferred from experiment."], "caution": "The crystal's structure or ground state is in some doubt; see the notes after the results.", "structure": {"cell": {"a": 4.427, "c": 12.519}, "sites": [["Mg", "2a", 0, 0, 0], ["Ta", "2b", 0, 0, 0.5], ["Ta", "4e", 0, 0, 0.2474], ["Ru", "8g", 0, 0.5, 0.1254]], "relaxed_in": "r²SCAN", "starting_structure": "a guess, made by putting other elements into another crystal's structure, and relaxing or resizing it with learned potentials"}, "values": {"resistivity_300K_microohm_cm": 47, "resistivity_by_axis_300K_microohm_cm": {"a": 40, "c": 77}, "resistivity_rise_300K_percent_per_K": 0.36, "resistivity_77K_microohm_cm": 7.2, "resistivity_of_8nm_wire_along_best_of_three_axes_300K_microohm_cm": 56, "current_weighted_mean_free_path_300K_nm": 5.8, "drude_lifetime_300K_fs": 8.8, "electronic_thermal_conductivity_by_wiedemann_franz_300K_W_per_m_K": 15, "plasma_energy_eV": 3.4, "plasma_energy_by_axis_eV": {"a": 3.9, "c": 2.4}, "root_mean_square_fermi_speed_1e6_m_per_s": 0.38, "states_of_both_spins_at_fermi_level_per_eV_per_atom": 0.49, "electron_phonon_coupling_lambda": 0.44, "transport_electron_phonon_coupling": 0.59, "phonon_energy_below_which_half_of_the_transport_coupling_lies_meV": 18, "phonon_energy_below_which_half_of_the_resistivity_at_77K_lies_meV": 16}, "ground_state": {"method": "r²SCAN", "program": "dft", "energy_above_hull_meV_per_atom": 0, "magnetic_order": "none"}, "notes_on_the_results": {"notes": ["In μΩ cm, the resistivity is 1207 times the transport coupling, λ_tr, over the square of the plasma energy in eV, times 0.96 for how fully 300 K excites the phonons, and times 0.82 for the rest: the current favours the states that scatter least, and the bands change within kT of the Fermi level. The rise with temperature and the value at 77 K are by Ziman's formula, which at 77 K lay 10 to 80% above the full Boltzmann equation in our tests.", "The wire is a square one along a, the best of three directions at right angles, whose walls scatter every electron diffusely. Wires in other directions may differ: in our two tests on cubic metals, they gave up to 7% more in NiAl, and about twice as much in ReO₃.", "The mean free path isn't scaled to the converged plasma energy, and its convergence with the mesh for the Fermi surface wasn't checked. With an eighth of the points on the mesh for the Fermi surface, the resistivity comes out 1% lower, and the wire's differs by under 1%. The full mesh's density of states is within 3% of the converged one. The phonons' own mesh wasn't refined. The phonons were calculated directly at none of the wavevectors that would double the primitive cell, so an instability there could be missed.", "The remaining notes are on the crystal's structure and ground state.", "Learned potentials relaxed some other structures of this formula and put them higher, and DFT didn't calculate them, so one may still be lower."]}, "run_times": {"this_property": ["r²SCAN single point, 2 runs (8 atoms): 5 s (75 k-points) and 12 s (800 k-points) on 4 vCPUs (Intel Xeon).", "r²SCAN relaxation (8 atoms, 288 k-points, 3 steps): 12 s on 4 vCPUs (Intel Xeon).", "r²SCAN DFPT electron–phonon coupling with its ground state, Boltzmann resistivity and Eliashberg equations (8 atoms, 243 k-points, 9-point q-mesh, 4,608-point fine k- and q-mesh): 17 min on 60 vCPUs (Intel Xeon).", "Together these used 17 vCPU-hours."]}}